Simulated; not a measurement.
{"material": "Tb on In₂AsP(001)", "family": "semiconductors under one contact", "design": {"semiconductor": "In2AsP", "face": "(001)", "contact": "Tb"}, "name": "Tb on In₂AsP(001)", "semiconductor": "In2AsP", "semiconductor_face": "(001)", "contact": "Tb", "contact_structure": "hcp", "contact_space_group": "P6_3/mmc", "spin": "none, so any magnetic order is left out", "terminating_element": null, "segregated_element": null, "method": "Periodic cells of alternating semiconductor and contact, each with two interfaces and its own orientation of the contact, which takes the strain. The learned potential PET-MAD chose each cell's endings and arrangement. Our DFT code then relaxed all but the semiconductor's middle in r²SCAN (PAW, 480 eV). A barrier joins r²SCAN's Fermi level to the bulk's HSE06 band edges through the electrostatic potential in that middle, with spin–orbit coupling in the valence edge. It and the interface energy are means of the cell's two interfaces. The interface energy is against the bulk semiconductor and the strained contact, whose strain energy is the learned potential's, at the chemical potentials given, which are in the middle of any range that is left free, and against the pure element for any added atoms. That with no reservoir has each cell at the potentials that favour it least, of those that the two crystals allow with the difference between the two mixed elements held as given. A relaxation has settled once its forces are under 0.12 eV/Å and the next step promises under 0.03 eV, or once they are under 0.35 eV/Å and two steps have gained under 0.03 eV.", "check_against_measurements": {"summary": "The calculated electron barriers were compared with 84 published values, for cleanly laid metals and a few silicides on 16 semiconductors, and their difference between two semiconductors under one contact was 0.42 eV off (root mean square), or 0.38 eV without two partly finished cases. Diamond, SiC, GaN and ZnO were then set aside, as their barriers had been 0.6 to 1.2 eV off in separate checks of changing the contact, and on the other eleven it was 0.30 eV off, against 0.58 eV for predicting none, with barriers that were 0.16 eV too low on average, and nearly 0.4 eV on ZnS, ZnTe and CdTe. The difference between two contacts on one III–V crystal was worse than predicting none, and so was that between two nitrides or other such compounds on Si or Ge. On Ge, counting a later comparison, six of the seven contacts that were calculated under 0.35 eV measure 0.49 to 0.60. The ordered alloys, InAs, GaSb, AlSb, AlP, BP, BAs, BeTe, CdSe, the polar faces of CdS, compound contacts on any of these but Si and Ge, hole barriers, interface energies and the effect of changing the face are unchecked.", "properties": {"electron barrier": {"bar": "missed, with an error in a change of 0.42 eV, against a bar of 0.40 and 1.50 for predicting no change, once two partly finished cases are counted", "least_change_taken_as_resolved": "0.45 eV"}}, "failed": {"a barrier's change between two contacts on one III–V crystal": "an error in a change of 0.22 eV, against a bar of 0.40 and 0.17 for predicting no change", "a barrier's change between two nitrides or other such compounds on Si or Ge": "an error in a change of 0.36 eV, against a bar of 0.40 and 0.26 for predicting no change"}}, "known_limit": "Where our DFT code holds a lanthanide's 4f shell in the core, it uses pslibrary's PAW files with an added f projector. That projector was set by agreement with VASP, so a repeat in VASP isn't wholly independent.", "notes": ["arsenic's chemical potential is against its layers as r²SCAN relaxed them, which lie much further apart than in grey arsenic", "the 4f electrons of Tb are held in the core, as for a trivalent atom", "every interface is clean and at 0 K; the search lets the outer 3 to 4 Å of each crystal mix, which for a reactive metal can take up most or all of the contact, as that may be only 11 Å thick", "the search is short and can miss the lowest arrangement, and the barriers have no image lowering or band bending", "the k-mesh is shifted to leave out the zone's centre, so states at a band's very edge aren't sampled; a negative barrier means that the Fermi level lies in the band, and its size is rough", "VASP supplied the band edges' small steps from the k-mesh to the true extrema, and the spin–orbit shift", "the learned potential was given Y in place of Tb", "the two mixed elements' chemical potentials differ as the energies of formation of InAs and InP do, or as nearly as the contact allows", "In₂AsP is an ordered crystal, which stands for the alloy with equal parts"], "caution": "Some of these results are doubtful; see the notes after them.", "electron_barrier_eV": -0.56, "hole_barrier_eV": 1.31, "hse06_band_gap_eV": 0.75, "interface_energy_J_per_m2": -3.7, "interface_energy_with_no_reservoir_J_per_m2": -3.43, "values_are": "means over the cells", "cells_without_a_result": 0, "barrier_standard_error_eV": 0.14, "barrier_standard_error_is": "from the 0.14 eV by which such a contact's cells usually scatter", "chemical_potentials_against_the_elements_eV": {"In": -0.37, "As": -0.39, "P": -0.37, "Tb": 0.0}, "cells": [{"contact_face": "(0001)", "contact_strains_percent": [-1.3, -5.0], "area_angstrom2": 54.1, "formula": "As16In27P16Tb25", "electron_barrier_eV": -0.56, "hole_barrier_eV": 1.31, "interface_energy_J_per_m2": -3.7, "k_mesh": [6, 4, 1], "largest_force_eV_per_angstrom": 0.089, "relaxation_settled": true, "thickest_mixed_layer_angstrom": 5.6, "contact_atoms": 25, "contact_atoms_over_3.6_angstrom_from_the_semiconductors": 0, "structure_from_the_learned_potential": {"lattice_angstrom": [[4.247, 4.248, 0.0], [-8.495, 4.248, 0.0], [2.277, -3.979, 41.51]], "species": ["P", "P", "Tb", "Tb", "Tb", "Tb", "As", "P", "Tb", "Tb", "P", "In", "Tb", "Tb", "Tb", "In", "In", "As", "As", "As", "In", "In", "In", "P", "P", "P", "In", "In", "In", "As", "As", "As", "In", "In", "In", "P", "P", "P", "In", "In", "In", "As", "As", "As", "In", "In", "In", "P", "P", "P", "In", "In", "In", "As", "As", "As", "In", "In", "In", "P", "P", "P", "In", "In", "In", "Tb", "Tb", "Tb", "Tb", "Tb", "Tb", "As", "As", "As", "Tb", "Tb", "Tb", "Tb", "Tb", "Tb", "Tb", "Tb", "Tb", "Tb"], "cartesian_positions_angstrom": [[-7.766, 4.418, -18.164], [-0.433, 4.464, -18.212], [2.257, 4.322, -17.635], [-2.059, 6.508, -17.523], [-2.944, 3.206, -17.464], [-5.304, 5.495, -17.167], [-1.801, 1.832, -15.354], [1.944, 2.702, -15.307], [-0.256, 4.354, -15.202], [-8.139, 4.262, -15.138], [-3.124, 5.507, -15.085], [-4.913, 3.382, -14.859], [-5.568, 5.868, -13.027], [-2.63, 2.233, -12.72], [-2.071, 6.315, -12.523], [0.052, 3.709, -12.11], [0.064, 0.314, -12.023], [-2.279, 4.215, -10.608], [-6.134, 4.26, -10.586], [2.13, 4.27, -10.511], [-2.125, 6.376, -8.951], [-6.369, 6.332, -8.93], [-2.128, 2.171, -8.903], [-4.247, 2.124, -7.501], [-4.247, 6.372, -7.501], [0.0, 2.124, -7.501], [-4.247, 4.248, -6.048], [0.0, 0.0, -6.048], [0.0, 4.248, -6.048], [-6.371, 4.248, -4.501], [2.124, 4.248, -4.501], [-2.124, 4.248, -4.501], [-2.124, 6.372, -2.952], [-6.371, 6.372, -2.952], [-2.124, 2.124, -2.952], [-4.247, 2.124, -1.5], [-4.247, 6.372, -1.5], [0.0, 2.124, -1.5], [-4.247, 4.248, -0.047], [0.0, 0.0, -0.047], [0.0, 4.248, -0.047], [-6.371, 4.248, 1.5], [2.124, 4.248, 1.5], [-2.124, 4.248, 1.5], [-2.124, 6.372, 3.048], [-6.371, 6.372, 3.048], [-2.124, 2.124, 3.048], [-4.247, 2.124, 4.501], [-4.247, 6.372, 4.501], [0.0, 2.124, 4.501], [-4.247, 4.248, 5.954], [0.0, 0.0, 5.954], [0.0, 4.248, 5.954], [-6.371, 4.248, 7.501], [2.124, 4.248, 7.501], [-2.124, 4.248, 7.501], [-2.125, 6.373, 9.022], [-6.373, 6.373, 9.016], [-2.137, 2.126, 9.019], [-0.008, 2.099, 10.556], [-4.248, 6.331, 10.564], [-0.007, 6.358, 10.576], [-4.269, 8.464, 12.095], [-0.031, 4.226, 12.112], [-4.255, 4.232, 12.149], [-6.395, 6.349, 12.775], [-2.144, 2.096, 12.8], [-2.131, 6.365, 12.835], [4.232, 4.23, 15.142], [-4.229, 4.257, 15.205], [-0.022, 4.246, 15.162], [2.04, 2.088, 15.681], [-2.17, 2.027, 15.729], [-2.076, 6.436, 15.805], [0.105, 6.278, 18.145], [-6.54, 4.423, 18.076], [2.527, 3.71, 18.087], [-0.644, 2.658, 18.165], [-3.185, 5.439, 18.374], [-1.799, 6.805, 21.57], [-2.453, 3.332, 21.062], [-0.044, 0.711, 20.976], [-5.379, 5.961, 20.982], [0.77, 4.375, 21.099]]}, "structure_relaxed_in_r2scan": {"lattice_angstrom": [[4.247, 4.248, 0.0], [-8.495, 4.248, 0.0], [2.281, -3.998, 41.535]], "species": ["P", "P", "Tb", "Tb", "Tb", "Tb", "As", "P", "Tb", "Tb", "P", "In", "Tb", "Tb", "Tb", "In", "In", "As", "As", "As", "In", "In", "In", "P", "P", "P", "In", "In", "In", "As", "As", "As", "In", "In", "In", "P", "P", "P", "In", "In", "In", "As", "As", "As", "In", "In", "In", "P", "P", "P", "In", "In", "In", "As", "As", "As", "In", "In", "In", "P", "P", "P", "In", "In", "In", "Tb", "Tb", "Tb", "Tb", "Tb", "Tb", "As", "As", "As", "Tb", "Tb", "Tb", "Tb", "Tb", "Tb", "Tb", "Tb", "Tb", "Tb"], "cartesian_positions_angstrom": [[-7.748, 4.445, -18.154], [-0.438, 4.441, -18.17], [2.264, 4.322, -17.681], [-2.072, 6.503, -17.541], [-2.958, 3.211, -17.466], [-5.27, 5.48, -17.171], [-1.824, 1.836, -15.337], [1.924, 2.703, -15.331], [-0.264, 4.348, -15.222], [-8.125, 4.293, -15.18], [-3.15, 5.498, -15.032], [-4.952, 3.37, -14.867], [-5.559, 5.891, -13.092], [-2.649, 2.288, -12.728], [-2.057, 6.303, -12.526], [0.102, 3.706, -12.107], [0.071, 0.328, -12.083], [-2.211, 4.215, -10.568], [-6.129, 4.25, -10.598], [2.174, 4.252, -10.512], [-2.12, 6.383, -8.957], [-6.366, 6.322, -8.959], [-2.137, 2.138, -8.924], [-4.247, 2.124, -7.501], [-4.247, 6.372, -7.501], [0.0, 2.124, -7.501], [-4.247, 4.248, -6.048], [0.0, 0.0, -6.048], [0.0, 4.248, -6.048], [-6.371, 4.248, -4.501], [2.124, 4.248, -4.501], [-2.124, 4.248, -4.501], [-2.124, 6.372, -2.952], [-6.371, 6.372, -2.952], [-2.124, 2.124, -2.952], [-4.247, 2.124, -1.5], [-4.247, 6.372, -1.5], [0.0, 2.124, -1.5], [-4.247, 4.248, -0.047], [0.0, 0.0, -0.047], [0.0, 4.248, -0.047], [-6.371, 4.248, 1.5], [2.124, 4.248, 1.5], [-2.124, 4.248, 1.5], [-2.124, 6.372, 3.048], [-6.371, 6.372, 3.048], [-2.124, 2.124, 3.048], [-4.247, 2.124, 4.501], [-4.247, 6.372, 4.501], [0.0, 2.124, 4.501], [-4.247, 4.248, 5.954], [0.0, 0.0, 5.954], [0.0, 4.248, 5.954], [-6.371, 4.248, 7.501], [2.124, 4.248, 7.501], [-2.124, 4.248, 7.501], [-2.126, 6.373, 9.037], [-6.37, 6.371, 9.033], [-2.124, 2.124, 9.035], [0.003, 2.114, 10.526], [-4.25, 6.348, 10.534], [-0.004, 6.365, 10.527], [-4.258, 8.474, 12.071], [0.016, 4.25, 12.077], [-4.298, 4.221, 12.104], [-6.394, 6.359, 12.897], [-2.122, 2.131, 12.888], [-2.148, 6.329, 12.928], [4.239, 4.203, 15.18], [-4.205, 4.251, 15.205], [-0.059, 4.268, 15.168], [2.055, 2.09, 15.744], [-2.16, 2.028, 15.75], [-2.05, 6.451, 15.818], [0.102, 6.255, 18.162], [-6.528, 4.407, 18.163], [2.569, 3.694, 18.158], [-0.625, 2.684, 18.192], [-3.192, 5.449, 18.334], [-1.791, 6.811, 21.516], [-2.449, 3.325, 21.061], [-0.052, 0.701, 21.029], [-5.42, 5.99, 21.048], [0.764, 4.378, 21.084]]}}], "notes_on_the_results": {"notes": ["in cell 1 the two interfaces together are rich in the semiconductor's anions, as the search could choose among a face's endings and add atoms; a real contact with fewer to draw on could have another barrier", "in cell 1 none of the contact's atoms is clear of the semiconductor's, so the Fermi level is the reacted layer's, which needn't be a metal", "at electron barriers under 0.10 eV the Fermi level is inside r²SCAN's own conduction band, whose electrons may hold the barrier up", "in its cell the two crystals have mixed, so the interface isn't abrupt: the barrier there is that of the mixed layer found, and not of the contact's own crystal and face, and the interface energy includes the heat of that reaction, as far as this thin cell and short search let it go", "the search could add or remove atoms at the chemical potentials given, as if from a reservoir, and the interface energy includes what that gained; had the two crystals been their only source, with pure elements left over or the alloy's proportions shifted, the same cells would give −3.43 J/m², or less if those elements reacted in turn", "along (001) this ordered alloy is a stack of pure planes, and the search tried only three of each face's four endings, so which parent compound's layer meets the contact, and a surplus of up to a plane, may come from that limit or from only a slight preference"]}, "run_times": ["structure search with the learned potential PET-MAD (84 atoms): 477 s on 16 vCPUs (AMD EPYC).", "r²SCAN relaxation in our DFT code (84 atoms): 58 s on 16 vCPUs (AMD EPYC).", "r²SCAN single point in our DFT code (84 atoms): 620 s on 16 vCPUs (AMD EPYC)."]}